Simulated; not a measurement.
{"formula": "In2S3", "space_group": "R-3", "property": "lattice thermal conductivity", "of": {"temperature_K": 600}, "method": {"name": "the phonons' Boltzmann equation with three-phonon, four-phonon and isotope scattering, and wave-like tunnelling between branches, on forces from r²SCAN", "program": "The DFT code, phono3py 4.13 and FourPhonon 1.3, with our own scripts for the force constants", "known_error": "In our tests near 300 K, some in PBEsol, crystals that were too anharmonic for this method or had imaginary modes came out at 0.3 to 4 times the measured value."}, "notes": ["An element's sites are numbered in the order in which the structure lists them.", "Wavevectors q are in the reciprocal axes of the conventional cell."], "caution": "Some of these results are doubtful; see the notes after them.", "structure": {"cell": {"a": 6.56, "c": 18.599}, "sites": [["In", "3a", 0, 0, 0], ["In", "3b", 0, 0, 0.5], ["In", "6c", 0, 0, 0.1847], ["S", "18f", 0.0136, 0.3612, 0.7557]], "relaxed_in": "r²SCAN", "starting_structure": "a calculated one from the Open Quantum Materials Database"}, "values": {"conductivity_W_per_m_K": null}, "ground_state": {"method": "r²SCAN", "program": "dft", "energy_above_hull_meV_per_atom": 43, "magnetic_order": "none"}, "notes_on_the_results": {"notes": ["The conductivity isn't settled, since at 600 K the calculated widths of its phonons are on average 9.8% of their frequencies, and we trust this perturbation theory only up to 8%. The fitted force constants give no imaginary phonon.", "The solution itself came to 1.17 W/(m K), as a mean over directions. That and the figures below may be far off, and count as no values. In our tests, crystals that were too anharmonic mostly came out at 0.4 to 0.9 times their measured conductivities, but CuI at 4 times. The force constants were fitted to the forces in 142 randomly displaced supercells, with Born charges found by perturbation theory with r²SCAN.", "By direction, the solution came to 1.26 W/(m K) in the plane of a and b, and 1.00 along c.", "The heat capacity is 1.76 MJ/(m³ K). In displacements as large as classical thermal motion's, the cubic forces are 26% of the harmonic ones. The strongest bonds set that figure, which says little of a loosely held atom. Over all the modes, most of which carry little heat, the phonons' widths are on average 9.8% of their frequencies. Four-phonon collisions make 12% of the scattering of those that carry the heat.", "Half of the heat is carried by phonons below 34 cm⁻¹, and nine tenths below 100, in a spectrum that reaches 340. Half is carried by free paths of over 22 nm, in modes that hold 0.34% of the heat capacity. Half is carried by phonons that are faster than 2.5 km/s, and half by those that live longer than 7.5 ps. These medians follow whichever modes still carry the heat, so more scattering can raise them.", "By frequency, in steps of 20 cm⁻¹ from zero, the shares of the heat are 12, 47, 23, 5, 3, 2, 2, 1 and 0%, with 5% above 180. By branch, counted from the lowest at each wavevector, the first 6 carry 17, 35, 32, 2, 1 and 1%, and the other 24 together 13%.", "These are the 8 modes with the largest shares of the heat on this mesh of 1,089 wavevectors, each with its number of equivalent wavevectors, its frequency, speed and lifetime, and their joint share: branch 3 at q = (1/11, 0, 0), ×6, 26 cm⁻¹, 4.8 km/s, 27 ps, 11.6%; branch 2 at q = (1/11, 0, 0), ×6, 14 cm⁻¹, 2.7 km/s, 42 ps, 5.7%; branch 2 at q = (1/11, 0, 1/3), ×6, 21 cm⁻¹, 2.6 km/s, 35 ps, 4.2%; branch 2 at q = (0, 1/11, 1/3), ×6, 21 cm⁻¹, 2.6 km/s, 35 ps, 4.2%; branch 3 at q = (0, 0, 1/3), ×2, 26 cm⁻¹, 4.3 km/s, 26 ps, 3.8%; branch 3 at q = (0, 1/11, 1/3), ×6, 34 cm⁻¹, 4.1 km/s, 8.3 ps, 2.5%; branch 3 at q = (1/11, 1/11, 0), ×6, 45 cm⁻¹, 4.6 km/s, 7.7 ps, 2.4%; branch 3 at q = (1/11, 0, 1/3), ×6, 34 cm⁻¹, 4.1 km/s, 7.5 ps, 2.3%. The modes nearest Γ also stand for the longer waves that the mesh misses, so their shares, and those of the lowest frequencies, depend on the mesh.", "It would be 10% higher without four-phonon scattering, the same with one isotope of each element, and the same by relaxation times. Tunnelling between modes gives 25% of it, or 0.30 W/(m K), which is left out of the shares of the heat above. Our own correction for the longest sound waves, which phono3py's mesh samples poorly, gives 12% of the conductivity. In grains of 100 nm, whose walls scatter every phonon, it is 0.93 W/(m K), or 79% as much. That includes 0.30 W/(m K) of tunnelling, which was calculated again with the walls' scattering added to the modes' widths. Of the heat in those grains, tunnelling aside, half is carried below 43 cm⁻¹ and nine tenths below 122, and the lowest three branches carry 78%. With tunnelling, the conductivity within such a grain is 1.01 W/(m K) along a, 1.01 along b and 0.79 along c. Tunnelling isn't calculated again for the mean values without four-phonon scattering and with one isotope of each element, but is held at 0.30 W/(m K).", "By the fitted force constants, the lowest optical mode at Γ is 65 cm⁻¹, moving the atoms mostly along c, with 93% of its kinetic energy on In (63% on In2 and 29% on In3); and the lowest mode of the waves that double the cell, at q = (0, 0, 3/2), is 41 cm⁻¹, moving the atoms mostly perpendicular to c, with 73% of its kinetic energy on In (53% on In3 and 20% on In2) and 27% on S. A mode can be low because its atoms are heavy, so these shares needn't show which atom is held most loosely.", "At 600 K its phonons are strongly damped. Heat then also shifts their frequencies, which is left out, and can change the value by a third or more.", "A separate calculation of its harmonic spectrum, by frozen waves, found no imaginary mode at its own wavevectors.", "The remaining notes are on the crystal's structure and ground state.", "The crystal lies 43 meV per atom above another structure of this formula, a measured one (COD 4000813) in space group I4_1/amd.", "At its size, the gap in r²SCAN is typically 20 to 40% too narrow, by our tests, and can be under half the real one."]}, "run_times": {"this_property": ["Drawing of randomly displaced supercells: 2 s on 4 vCPUs (AMD EPYC).", "r²SCAN single point, 114 runs: from 4 s (40 atoms, 9 k-points) to 29 s (50 atoms, 12 k-points) on 16 vCPUs, summing to 24 min.", "r²SCAN single point, 32 runs (30 atoms): from 22 s (9 k-points) to 33 s (12 k-points) on 4 vCPUs (Intel Xeon), summing to 15 min.", "r²SCAN DFPT permittivity and Born charges with their ground state (10 atoms, 100 k-points, 6×6×6 k-mesh for the density and further k-points of its own for the field's response): 20 s on 16 vCPUs (AMD EPYC).", "phono3py and FourPhonon, phonon Boltzmann transport with three-phonon scattering and randomly sampled four-phonon processes, after a fit of force constants to given forces (10 atoms, 1,089 three-phonon q-points): 3.8 min on 16 vCPUs (AMD EPYC).", "Together these used 8.6 vCPU-hours."]}}